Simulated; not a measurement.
{"formula": "ScRu3C", "space_group": "Pm-3m", "property": "Bader charges", "method": {"name": "r²SCAN, with Bader's analysis of the density", "program": "our DFT code", "known_error": "In our tests on over 100 crystals, our DFT code's and VASP's mean charges of an element differed by 0.01 e in the median, and by about 0.3 e at most, in perchlorates, where our DFT code's match a calculation with all the electrons."}, "notes": ["A Bader charge is not an oxidation state: in a salt it's usually smaller, and in an alloy it also counts how the atoms share the space.", "Our own script averages the atoms' charges, and gives any maximum of the density on a bond between two like atoms of a non-metal or metalloid to those atoms.", "Electrons between the atoms, as in an electride, count as an atom's unless the density has a maximum there."], "structure": {"cell": {"a": 4.056}, "sites": [["Sc", "1a", 0, 0, 0], ["Ru", "3c", 0, 0.5, 0.5], ["C", "1b", 0.5, 0.5, 0.5]], "relaxed_in": "r²SCAN", "starting_structure": "a calculated one from the Materials Project"}, "values": {"mean_charges_e": {"Sc": 1.62, "Ru": -0.19, "C": -1.05}, "mean_basin_volumes_Å3": {"Sc": 9.8, "Ru": 16.5, "C": 7.5}}, "ground_state": {"method": "r²SCAN", "program": "our DFT code", "energy_above_hull_meV_per_atom": 0, "magnetic_order": "none"}, "run_times": {"this_property": ["Our DFT code, r²SCAN single point with Bader charges (5 atoms, 1,372 k-points): 8 s on 4 vCPUs (AMD EPYC)."]}}